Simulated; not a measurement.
{"formula": "Pb2(CO3)Br2", "space_group": "P4/mbm", "property": "refractive index and optical absorption", "method": {"name": "r²SCAN by independent particles, moved to HSE06's gap, without excitons, local fields, phonons or spin–orbit coupling", "program": "dft", "known_error": "In our tests on 54 crystals with direct gaps over 1.2 eV, it missed the refractive index measured below the gap by 3% on average, while Abbe numbers were about a quarter too high, and absorption near the edge was often only half the measured."}, "notes": ["If p, d or f levels of Pb form a band edge, spin–orbit coupling mixes them, which can brighten a weak or forbidden transition, though not one that parity forbids.", "The onsets share the error of HSE06's gap. In our tests on ten halides of Tl or Pb, HSE06 without spin–orbit coupling missed the measured gap by 0.3 eV on average, either way.", "In our tests on five halides of Tl or Pb, HSE06's gap with the coupling was 0.4 to 1.0 eV narrower than the measured one.", "The remaining notes are on the crystal's structure and ground state.", "The gap in r²SCAN is typically 20 to 30% too narrow, by our tests.", "With spin–orbit coupling a gap in r²SCAN is usually too narrow, so it needn't be nearer the real one than the gap without."], "caution": "Some of these results are doubtful; see the notes after them.", "values": {"refractive_index_at_long_wavelengths": 2.18, "electronic_permittivity": 4.77, "refractive_index_at_589_nm": 2.28, "refractive_index_at_589_nm_by_polarisation": {"across c": 2.3, "along c": 2.24}, "birefringence_at_long_wavelengths": 0.041, "birefringence_at_589_nm": 0.059, "abbe_number": 17, "onset_of_direct_absorption_at_1_per_μm_eV": 4.14, "onset_above_band_gap_eV": 0.4, "onset_of_direct_absorption_at_10_per_μm_eV": 4.48, "direct_absorption_at_589_nm_per_μm": 0, "efficiency_of_an_ideal_solar_cell_0.5_μm_thick_by_direct_absorption_percent": 0.0}, "structure": {"cell": {"a": 8.369, "c": 9.151}, "sites": [["Pb", "8k", 0.162, 0.662, 0.2498], ["C", "4g", 0.3243, 0.8243, 0], ["O", "4g", 0.2139, 0.7139, 0], ["O", "8k", 0.3735, 0.8735, 0.1243], ["Br", "4e", 0, 0, 0.2314], ["Br", "4h", 0.3485, 0.8485, 0.5]], "relaxed_in": "r²SCAN", "starting_structure": "a measured one from the Crystallography Open Database"}, "ground_state": {"method": "r²SCAN", "program": "dft", "energy_above_hull_meV_per_atom": 0, "magnetic_order": "none"}, "notes_on_the_results": {"notes": ["Every transition is moved up by 0.50 eV, which makes the least direct gap 3.73 eV, as in HSE06. That is also its band gap.", "The transition across r²SCAN's least direct gap, at Γ, is forbidden or nearly so: its Kane energy 2|p|²/m is under 0.01 eV. The first transition at that point whose mean Kane energy is 1 eV or more lies 0.44 eV higher.", "Direct absorption that is under 1 per μm, but can still matter in a thick piece, begins at the least direct gap of 3.73 eV.", "The polarisations' onsets lie close together: their spread, from where one reaches 1 per μm to where all do, is 0.07 eV.", "Up to 11 eV, the mean ε₂, smoothed by 0.1 eV, has peaks of 7.9 at 5.0 eV and 8.9 at 5.7 eV.", "Spin–orbit coupling, which is left out, narrows the least direct gap by 0.52 eV, and may move the onsets by as much."]}, "run_times": {"this_property": ["HSE06 single point with band energies (32 atoms, 8 k-points, bands at 4 k-points): 27 s on 16 vCPUs (AMD EPYC).", "r²SCAN single point with independent-particle optics (32 atoms, 36 k-points, 18-point k-mesh for the optics, 251 bands, k·p interpolation between the k-points): 2.9 min on 4 vCPUs (AMD EPYC).", "r²SCAN single point with independent-particle optics (32 atoms, 36 k-points, 1 k-point for the optics, 58 empty bands): 54 s on 4 vCPUs (AMD EPYC).", "Together these used 22 vCPU-minutes."]}}